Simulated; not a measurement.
{"property": "adsorption energy", "adsorbate": "APTES", "adsorbate_name": "(3-aminopropyl)triethoxysilane", "adsorbate_formula": "C9H23NO3Si", "surface": "TiN(111), with a full layer of NH in the places of the next N", "series": ["Adsorption of APTES on TiN(111), changing how the surface is ended"], "definition": "The energy of the slab with one adsorbate, less those of the relaxed clean slab and the free adsorbate, so that a negative one means binding. It has no zero-point, thermal or spin–orbit term.", "method": "Plane-wave PAW DFT, with a dipole correction and Gaussian smearing of 0.2 eV, extrapolated to none. r²SCAN+rVV10 relaxed the slabs at a cutoff of 570 eV with a shifted 2×2 mesh, and their energies are single points with a shifted 3×3 mesh. rev-vdW-DF2 and vdW-DF2 each relaxed the lowest structure and its references again, with no search of its own (so a looser form may be lower in it) and with the slab scaled to its own lattice, at 510 eV (570 for vdW-DF2). The free adsorbate is in a box, at Γ with 0.01 eV of smearing, relaxed from a conformer that the learned potential OrbMol chose. The DFT code's cutoffs are the middle of a smooth edge, and its single points have its search for lower electronic states. The slab's runs have no spin.", "slab": "The slab was cut from the bulk crystal, with 7 atomic layers, of which 4 are Ti. The lowest 3 are held at the bulk's places. A held layer of O covers its back. Its pattern was then repeated in a wider cell. Its cell has 76 Ti, 76 N, 19 H and 19 O, and one adsorbate on one side, which is 0.68 per nm².", "search": "The learned potential PET-MAD with D3 and another learned potential proposed poses from 240 starts and 48 further moves. DFT took a few steps in 10 trials, and went on to relax 4. The search was for the whole molecule, and didn't look for its reactions, whose products may lie much lower. Starts were put in contact, so a barrier may lie between the gas and a structure here.", "known_errors": "This sort of face wasn't checked against measurements. On others r²SCAN+rVV10 mostly bound small adsorbates too strongly, with mean errors of 23% for atoms, radicals and CO on bare metals, 31% for other molecules there and 41% on bare conducting compounds. Against the RPA on its own structures, on Cu, Ru, Mo and TiN, r²SCAN+rVV10 bound molecules more strongly by 0.42 eV on average (44%, in 38 cases), and atoms and radicals by 0.45 eV (12%, in 17). rev-vdW-DF2 did so by 21% and 13%. In 70 random cases, two searches that were at least as thorough as this one differed by over 0.05 eV in five (by up to 1.2 eV, or about 50%), and in a sixth only one of them found a minimum with the molecule whole. So a lower structure is missed in a few per cent or more. In 25 cases, 1.3 to 2 times the area moved the energy by 0.02 eV on average (1%), and 0.19 at most. On ten metallic faces two more held layers moved CO's and O's energies by 0.06 eV on average (2%), and by 0.13 at most.", "notes": ["The full, ordered layer is an idealised ending."], "adsorption_energy_eV": {"r²SCAN+rVV10": -0.96, "rev-vdW-DF2": -0.83, "vdW-DF2": -0.86}, "agreement": "The 3 functionals agree on the sign. They span 0.13 eV, or 14% of r²SCAN+rVV10's value.", "log10_of_the_desorption_rate_per_s": {"about": "Only an estimate, which takes the binding energy for the barrier. Its prefactor of 1e16 per second is assumed, and could be off by two or three powers of ten. Each 0.1 eV of error in the energy is about another, and r²SCAN+rVV10 mostly binds too strongly, so the true rate is probably higher, and may lie outside the range. A reaction may come first.", "150 °C": {"r²SCAN+rVV10": 5, "range_over_the_functionals": [5, 6]}, "300 °C": {"r²SCAN+rVV10": 8, "range_over_the_functionals": [8, 9]}}, "in_r²SCAN+rVV10": {"geometry": {"about": "A bond here is a distance within 0.4 Å of the sum of two covalent radii, or 0.3 Å with H.", "binding": "No atom of it is within bonding distance of the surface. It accepts 1 hydrogen bond.", "hydrogen_bonds_ang": [{"surface N–H···O": 2.17}], "height_of_its_lowest_O_over_the_outermost_N_ang": 3.0, "its_most_changed_bonds_free_and_adsorbed_ang": {"Si–O": [[1.633, 1.645], [1.641, 1.638], [1.631, 1.632]]}, "largest_move_in_the_slab_but_for_H_ang": {"Ti": 0.04}, "shortest_distance_to_its_periodic_images_ang": 5.58}, "parts_of_the_energy_eV": {"straining_the_slab": 0.05, "straining_the_adsorbate": 0.01, "between_its_periodic_images_without_the_slab": -0.02, "joining_the_two_in_those_shapes": -1.0}, "rVV10's_term_within_the_whole_eV": -0.7, "bader_charges_e": {"net_on_the_adsorbate's_atoms": -0.01, "at_its_closest_bonds_before_and_after": {"surface H (which had bonds to 1 N)": [0.35, 0.39], "adsorbate O (which had bonds to 1 C and 1 Si)": [-1.41, -1.42]}}, "dipole_of_the_free_adsorbate_debye": 0.58, "work_function_clean_and_covered_eV": [2.49, 2.31], "other_relaxed_structures": [{"binding": "No atom of it is within bonding distance of the surface. It accepts 2 hydrogen bonds.", "energy_from_the_same_zero_eV": -0.93}, {"binding": "No atom of it is within bonding distance of the surface, and it has no ordinary hydrogen bond.", "energy_from_the_same_zero_eV": -0.92}], "structure": {"about": "In Å, from the slab's nearest atom, with z along the outward normal.", "cell_ang": [[13.02, 0.0, 0.0], [-6.51, 11.276, 0.0], [0.0, 0.0, 34.0]], "adsorbate": ["N 0.18 1.79 2.16", "C 1.25 0.80 2.25", "C 0.98 -0.43 3.12", "C -0.25 -1.27 2.70", "Si -1.92 -0.66 3.23", "O -1.74 0.20 4.60", "C -2.72 0.40 5.62", "C -2.01 0.64 6.94", "O -2.57 0.22 2.01", "C -3.78 0.98 2.19", "C -3.46 2.44 2.41", "O -2.98 -1.86 3.61", "C -3.68 -2.66 2.66", "C -2.90 -3.92 2.33", "H -0.12 2.06 3.09", "H -0.64 1.39 1.71", "H 1.48 0.47 1.23", "H 2.14 1.30 2.63", "H 1.87 -1.06 3.09", "H 0.86 -0.11 4.17", "H -0.16 -2.26 3.15", "H -0.24 -1.43 1.62", "H -3.33 1.27 5.36", "H -3.38 -0.47 5.68", "H -1.35 1.50 6.87", "H -1.42 -0.24 7.21", "H -2.74 0.82 7.73", "H -4.36 0.56 3.03", "H -4.38 0.85 1.28", "H -2.87 2.81 1.57", "H -2.88 2.58 3.33", "H -4.37 3.03 2.48", "H -4.64 -2.91 3.11", "H -3.88 -2.09 1.75", "H -1.95 -3.67 1.85", "H -3.47 -4.56 1.65", "H -2.69 -4.48 3.24"], "nearest_atoms_of_the_slab": ["H 0.00 0.00 0.00", "H -5.08 -0.66 0.02", "H 2.47 1.87 0.02", "H -3.00 4.22 0.02", "H -1.95 -4.77 0.01", "H -2.54 1.05 0.00", "H -5.42 2.43 0.02", "H -4.74 -3.55 0.02", "H 0.46 -2.98 0.03", "H -0.15 2.94 0.03", "H -2.31 -1.67 0.02", "H 2.85 -1.20 0.03", "N 0.08 0.01 -1.01", "H -4.39 -6.56 0.02", "N -5.05 -0.58 -0.99", "N 2.48 1.80 -1.00", "N -2.65 1.19 -1.00", "N -3.00 4.17 -0.99", "N -5.40 2.39 -0.99", "N -1.96 -4.74 -1.00", "N 2.83 -1.18 -0.99", "N 0.43 -2.96 -0.99", "N -4.71 -3.55 -0.99", "N -0.25 2.98 -0.99", "N -2.31 -1.76 -1.00", "Ti -4.36 1.00 -2.04", "N -4.37 -6.52 -0.99", "Ti 0.77 1.59 -2.07"]}}, "as_the_other_functionals_relaxed_it": {"rev-vdW-DF2": {"lattice_longer_by_percent": 0.1, "binding": "No atom of it is within bonding distance of the surface. It accepts 2 hydrogen bonds.", "distance_from_its_H_to_H_ang": 2.01}, "vdW-DF2": {"lattice_longer_by_percent": 2.5, "distance_from_its_O_to_H_ang": 2.35}}, "orbital_levels_from_the_vacuum_eV": {"about": "An empty level within 1.2 eV of the vacuum is left out.", "r²SCAN+rVV10": {"free_adsorbate": {"highest_filled": -5.63}}}, "runs_below": "They are those on the slab with its adsorbate, and any that ran out of memory. The references' had like inputs, and are left out with their warnings. The first steps were stopped after six on purpose, which the DFT code can call a failure.", "run_times": ["relaxations with a learned potential, and not DFT (227 atoms): 68 s on one shared H100.", "search for poses with the learned potential PET-MAD-S 1.6.0 and D3 (227 atoms): 3,411 s on 16 vCPUs (AMD EPYC).", "run in the DFT code that needed more memory, 8 runs: 154 to 429 s each on 8 vCPUs (AMD EPYC, Intel Xeon).", "r²SCAN+rVV10 first steps from several poses in the DFT code, 3 runs (227 atoms): 770 to 2,554 s each on 16 vCPUs (AMD EPYC).", "r²SCAN+rVV10 relaxation, 4 runs (227 atoms): 133 to 1,701 s each on 16 vCPUs (AMD EPYC).", "r²SCAN+rVV10 single point, 4 runs (227 atoms): 312 to 692 s each on 32 vCPUs (AMD EPYC, Intel Xeon).", "rev-vdW-DF2 relaxation (227 atoms): 548 s on 16 vCPUs (AMD EPYC).", "rev-vdW-DF2 single point (227 atoms): 127 s on 32 vCPUs (AMD EPYC).", "vdW-DF2 relaxation (227 atoms): 1,594 s on 16 vCPUs (Intel Xeon).", "vdW-DF2 single point (227 atoms): 463 s on 32 vCPUs (Intel Xeon)."]}